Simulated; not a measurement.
{"step": "ring-C6* → chain-C6*", "abbreviations": {"ring-C6": "a ring of bare carbon atoms, C6", "chain-C6": "a chain of bare carbon atoms, C6"}, "face": "Mo₃Si(110)", "about": "Part of a survey of atoms and small clusters of C, B, Si and P, some with N or O, which a precursor or co-reactant might leave in the thermal atomic layer deposition of Mo3Si on itself. The slab was cut from the crystal at rev-vdW-DF2's lattice (a = 4.891 Å), and is 6.7 Å thick, with its lowest 44% of atoms held and Si outermost. In rev-vdW-DF2 it had the lowest surface energy of 15 endings of 5 low-index faces that aren't polar, each in its smallest cell, at chemical potentials midway between those of the film's equilibria with its two neighbouring solids. In rev-vdW-DF2's tests of this slab with Cl, CO and an adatom, a finer k-mesh than the energies' moved an energy of adsorption by up to 0.008 eV (0.5%), a wider cell (where the site was the same) by 0.005 eV (0.3%), and more held layers by 0.05 eV (3.1%), where the percentages are of those energies' mean size.", "method": "Plane-wave PAW DFT in our DFT code. rev-vdW-DF2 made the structures and vibrations, from starts that learned potentials proposed, and r²SCAN+rVV10, optB88-vdW and RPBE are single points on those structures. optB88-vdW is close kin to rev-vdW-DF2, so their agreement shows little, and RPBE has no dispersion, so it binds large fragments too weakly. A star marks what is adsorbed. Each fragment is alone in its cell on a clean face, where a film that grows is crowded and rough. Energies are electronic, with no zero-point energy unless they say so. The slab is Mo48Si24, with its lowest 32 atoms held, in a cell of 1.35 nm² by 22.5 Å, with a dipole correction. Its k-mesh is 2×2 shifted for structures and 3×3 shifted for energies, which are extrapolated from a Gaussian smearing of 0.2 eV. Each energy had a search for lower electronic states. rev-vdW-DF2's also tested for a magnet, and the other methods have spin only where it found one. Wavenumbers are with the slab held still, so by the reduced mass the stretch of a bond to one of its atoms is too low, by up to about half where that atom is much the lighter. Reactants and products are each at their lowest found, and apart, from runs that aren't among those timed here. Atoms count as bonded within 1.22 times the sum of their covalent radii plus 0.1 Å, and hollows of different stacking aren't told apart.", "search": "The learned potential PET-MAD began 18 scans and 40 guesses with the bonds half made, and refined the lowest, which it also tried at 24 other places. Another learned potential climbed from 32 copies of the lowest tops. DFT tried 1 of the lowest paths, and a lower one may exist. Moves between sites and conformers are taken to be faster than the step. One calculator jumped between all these structures, which is the likely cause of any warning on its trajectory's energy.", "known_errors": ["Against 15 barriers of small molecules on Ru, Rh, Ir and NiAl, derived from measurements (three are those of functionals that match molecular beams, one of them RPBE), the mean absolute error was 0.41 eV (46% of the mean size) in rev-vdW-DF2, 0.50 (55%) in r²SCAN+rVV10, 0.35 (39%) in optB88-vdW and 0.16 (18%) in RPBE. On average rev-vdW-DF2 put the 7 from the gas 0.56 eV (77%) too low, the 5 splittings on the surface 0.29 eV (31%) too low and the 3 recombinations 0.28 eV (22%) too high. In rev-vdW-DF2, 29 differences between them of over 0.2 eV (0.87 on average) were 58% off, and 86% had the right sign. So rev-vdW-DF2 missed our pass mark (0.2 eV and 25%, with differences under 50% off and 85% right in sign). RPBE met it. Trends between faces are barely tested. No measured case had a halogen, a precursor or a large ligand, or was on Mo or a silicide.", "No measured case had B, Si, P, a bare cluster or a C–C scission, and the error in an energy of formation grows with each atom.", "A random 162 steps were searched again on PET-MAD alone, about three times as hard and from another seed. In rev-vdW-DF2 its top was over 0.1 eV lower (about 14% of a typical barrier) in 24, and that much higher in 11. Only 10 of the lower ones were converged saddles that lead to the products, and those were at most 0.5 eV lower.", "As a test of the program alone, VASP made r²SCAN+rVV10 single points on the same structures for 1099 steps of smaller fragments without spin. Its barriers differed from our DFT code's by a mean 0.004 eV (0.6% of their mean size), and by at most 0.03."], "outcome": "The top is a saddle that was converged on DFT's forces, with a negative curvature along its mode. DFT relaxations from its two sides gave the structures before and after it. Those could stop at 0.05 eV/Å, so either may be a shelf and no true minimum.", "top_above_the_reactants_eV": {"rev-vdW-DF2": 0.71, "r²SCAN+rVV10": 0.7, "optB88-vdW": 0.69, "RPBE": 0.67, "range": "0.04 eV, 6% of their mean size (0.02 eV without RPBE)"}, "reaction_energy_eV": {"rev-vdW-DF2": -0.98, "r²SCAN+rVV10": -1.03, "optB88-vdW": -0.88, "RPBE": -0.7, "range": "0.33 eV, 37% of their mean size (0.15 eV without RPBE)", "signs": "agree"}, "rates": {"about": "By transition-state theory, at kT/h over the highest in free energy of the top and the two sides, with no tunnelling, diffusion or count of equivalent paths. Where two fragments meet, a constant is per site, and is to be multiplied by both coverages. The adsorbate's atoms vibrate harmonically on a rigid slab, with imaginary modes and those under 50 cm⁻¹ raised to that, which understates the entropy of what is loosely bound.", "°C": [200, 300, 400], "forward": {"rev-vdW-DF2_zero_point_change_to_the_top_eV": -0.06, "rev-vdW-DF2_prefactor_over_the_top_at_300_°C_per_s": "1.5e+13", "log10_rate_constant_per_s": {"rev-vdW-DF2": [6.1, 7.4, 8.4], "r²SCAN+rVV10": [6.2, 7.5, 8.4], "optB88-vdW": [6.4, 7.6, 8.5], "RPBE": [6.6, 7.8, 8.7], "range": [0.5, 0.4, 0.3], "range_without_RPBE": [0.3, 0.2, 0.1]}}, "backward": {"rev-vdW-DF2_zero_point_change_to_the_top_eV": -0.02, "rev-vdW-DF2_prefactor_over_the_top_at_300_°C_per_s": "1.2e+13", "log10_rate_constant_per_s": {"rev-vdW-DF2": [-4.8, -1.6, 0.6], "r²SCAN+rVV10": [-5.2, -1.9, 0.4], "optB88-vdW": [-3.4, -0.5, 1.6], "RPBE": [-1.3, 1.3, 3.1], "range": [3.9, 3.2, 2.7], "range_without_RPBE": [1.8, 1.4, 1.2]}}}, "in_rev-vdW-DF2": {"apart": {"ring-C6*": "C to 1 Mo and 1 Si (×3); C to 2 Mo (×2); C to 1 Mo", "chain-C6*": "C to 2 Mo and 1 Si (×3); C to 1 Mo and 1 Si (×2); C to 3 Mo"}, "along_the_path": {"before": {"eV_against_the_top_on_the_structures_mesh": -0.7, "parting_C1–C2_Å": 1.48, "bonded": "C to 1 Mo and 1 Si (×3); C to 2 Mo (×2); C to 1 Mo"}, "top": {"eV_against_the_top_on_the_structures_mesh": 0.0, "parting_C1–C2_Å": 2.03, "bonded": "C to 1 Mo and 1 Si (×3); C to 2 Mo and 1 Si; C to 2 Mo; C to 1 Mo"}, "after": {"eV_against_the_top_on_the_structures_mesh": -0.34, "parting_C1–C2_Å": 2.8, "bonded": "C to 1 Mo and 1 Si (×3); C to 2 Mo and 1 Si; C to 2 Mo; C to 1 Mo"}}, "at_the_top": {"bonds_to_the_slab_Å": {"C1–Si(s)": [1.89], "C1–Mo(s)": [2.31], "C2–Mo(s)": [2.09, 2.33], "C2–Si(s)": [2.29], "C3–Si(s)": [1.9], "C3–Mo(s)": [2.36], "C4–Mo(s)": [2.2, 2.33], "C5–Si(s)": [1.89], "C5–Mo(s)": [2.31], "C6–Mo(s)": [2.29]}, "own_bonds_Å": {"C2–C3": 1.4, "C3–C4": 1.41, "C4–C5": 1.47, "C1–C6": 1.31, "C5–C6": 1.4}, "bader_charge_e": -3.17, "bader_charges_e": {"C1": -0.74, "C2": -0.49, "C3": -0.72, "C4": -0.34, "C5": -0.66, "C6": -0.22}, "work_function_eV": {"clean": 4.7, "with_it": 4.77}, "d_band_centre_of_the_bonded_atoms_when_clean_eV": -0.28, "largest_move_of_a_slab_atom_Å": 0.39, "wavenumbers_cm-1": "465i 222 262 314 354 416 442 465 495 512 583 608 762 937 1056 1117 1355 1605", "structure_Å": "C1 0.00 0.00 1.35; C2 -1.14 -1.65 1.05; C3 -0.22 -2.69 1.25; C4 1.18 -2.81 1.20; C5 1.98 -1.59 1.38; C6 1.22 -0.43 1.58; Mo(s) 0.60 -1.29 -0.46; Si(s) -1.07 0.91 0.09; Mo(s) -2.52 -1.43 -0.50; Si(s) -1.22 -3.66 -0.04; Mo(s) 1.43 -4.19 -0.49; Si(s) 3.32 -1.97 0.09"}}, "run_times": ["a search for a fragment's poses with the learned potential PET-MAD (78 atoms): 542 s on 16 vCPUs (AMD EPYC).", "a search for a step's saddles with the learned potential PET-MAD (78 atoms): 465 s on 16 vCPUs (AMD EPYC).", "rev-vdW-DF2 search for a saddle and its ends in our DFT code, with the learned potential PET-MAD choosing the steps (78 atoms): 437 s on 16 vCPUs (Intel Xeon).", "rev-vdW-DF2 relaxation of a slab in our DFT code (72 atoms): 31 s on 16 vCPUs (AMD EPYC).", "rev-vdW-DF2 single point on a slab in our DFT code, with a search for lower electronic states, 3 runs (72 to 78 atoms): 19 to 284 s each on 16 vCPUs (AMD EPYC).", "r²SCAN+rVV10 single point on a slab in our DFT code, with a search for lower electronic states, 2 runs (72 to 78 atoms): 95 to 208 s each on 16 vCPUs (AMD EPYC, Intel Xeon).", "optB88-vdW single point on a slab in our DFT code, with a search for lower electronic states, 2 runs (72 to 78 atoms): 30 to 59 s each on 16 vCPUs (AMD EPYC).", "RPBE single point on a slab in our DFT code, with a search for lower electronic states, 2 runs (72 to 78 atoms): 39 to 43 s each on 16 vCPUs (AMD EPYC).", "searches for saddles and their ends with a learned potential, and not DFT (78 atoms): 5 s on one shared H100.", "rev-vdW-DF2 force constants of an adsorbate by finite differences in our DFT code (78 atoms): 955 s on 16 vCPUs (Intel Xeon)."]}